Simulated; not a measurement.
{"material": "amorphous Ba₀.₈Ge₀.₂O₁.₂ on GaSb", "family": "amorphous insulators on silicon, germanium and other cubic channels", "design": {"channel": "GaSb", "host": "Ba", "guest": "Ge", "share": 0.2, "nitrogen": 0}, "what": "one periodic stack of amorphous Ba₀.₈Ge₀.₂O₁.₂ and GaSb(001), with two interfaces", "formula": "Ba52Ga48Ge13O90Sb40", "method": "A stack is periodic, with two abrupt interfaces on GaSb(001), and has no native oxide, interlayer, hydrogen or fixed charge. Both of the channel's faces end in Ga. The insulator has just enough extra anions to take the electrons of the faces' cut bonds. The insulator was melted and quenched between the faces by the learned potential PET-MAD, with every mass set to 25 u, under restraints that keep the channel whole, its back bonds free of anions, the anions apart and the film unpolarised. Then r²SCAN relaxed it for up to about eight steps at one k-point, with the channel's inner planes held, and lined up the two sides by the potentials at their atoms. The insulator's edges are medians over 6 cells of the glass alone, which PET-MAD quenched and r²SCAN relaxed. They are from PBE0 with 1/ε∞ of exact exchange, in one snapshot of PET-MAD's zero-point and 300 K vibrations. The channel's edges are HSE06's at r²SCAN's lattice, with the valence edge raised as spin–orbit coupling raises r²SCAN's. The code is our DFT code, but for the channel's lattice and spin–orbit shift and the glass's ε∞, which are VASP's.", "check_against_measurements": {"summary": "This method failed its check, against internal photoemission from one group on 12 channels and photoemission from seven groups on silicon. Between channels, a change in the insulator's conduction edge over the channel's valence edge was 0.68 eV off (root mean square), where 0.5 was allowed and predicting no change gives 0.70. A change of insulator was 0.69 eV off for electrons, against 0.64, and 0.87 for holes, against 0.92. Without silica, both were about twice as far off as predicting no change. Against internal photoemission, the conduction edges of insulators other than silica lay 0.5 eV too low on silicon, on average, and 0.5 eV too high on germanium. Barriers for holes were 0.7 eV too high on average, and Al₂O₃'s and HfO₂'s on silicon 0.9 to 2.3 eV too high. Nine of the alloy channels weren't compared, SiGe among them. The channel's gap, which the barrier for electrons subtracts, is unchecked, as are the density, the permittivity and the bonds.", "properties": {}}, "caveats": ["The potential feels no long-range field, and it sets where the ions near the interface end up, and so the interface's dipole. Melting eight pairs again in r²SCAN moved their mean barriers by up to 0.7 eV, and the standard errors leave that out.", "A stack has a gap if r²SCAN gives it over 0.3 eV at its one k-point. The others are averaged in, and the mean is unsound if they are the majority.", "By our own rule, a cell is partly crystallised if its cations' strongest Bragg peak is over half a perfect crystal's. Glassy ones have 0.15 to 0.4 of it, and some lie between.", "The hybrid's gaps of these glasses can miss those of real films by about 2 eV either way. Silica's is 9.9 eV against a measured 8.9 (Afanas'ev and Stesmans, 2000)."], "this_stack": {"electron_barrier_ev": 1.443, "hole_barrier_ev": 2.712, "r2scan_gap_at_one_k_point_ev": 1.127}, "mean_of_all_stacks": {"electron_barrier_ev": 1.635, "hole_barrier_ev": 2.52, "percent_with_a_gap": 90.0}, "partly_crystallised": false, "strongest_bragg_peak_of_the_cations": 0.197, "mean_atom_of_the_channel_faces": {"bonds_to_insulator_anions": 2.0, "bonds_to_insulator_cations": 0.0, "bonds_along_the_face": 0.0, "share_with_under_four_bonds": 0.0}, "largest_force_left_ev_angstrom": 0.108, "quench_ps": 13.8, "structure_from_learned_potential": {"lattice_angstrom": [[12.272, 0.0, 0.0], [0.0, 12.272, 0.0], [0.0, 0.0, 39.529]], "sites_fractional": [["Ga", 0.9754, 0.9829, 0.3945], ["Ga", 0.2723, 0.2889, 0.3877], ["Ga", 0.0128, 0.535, 0.3879], ["Ga", 0.2205, 0.7345, 0.3917], ["Ga", 0.5173, 0.0432, 0.3934], ["Ga", 0.7274, 0.2285, 0.3873], ["Ga", 0.4713, 0.4934, 0.3894], ["Ga", 0.7766, 0.7988, 0.3923], ["Sb", 0.1211, 0.3863, 0.3488], ["Sb", 0.3745, 0.1352, 0.3508], ["Sb", 0.1229, 0.8835, 0.3528], ["Sb", 0.3685, 0.6338, 0.3496], ["Sb", 0.6204, 0.3803, 0.3513], ["Sb", 0.8739, 0.121, 0.3503], ["Sb", 0.6236, 0.8907, 0.3525], ["Sb", 0.8642, 0.6367, 0.3516], ["Ga", 0.9996, 0.2504, 0.3112], ["Ga", 0.2512, 0.0025, 0.3122], ["Ga", 0.0006, 0.7529, 0.3124], ["Ga", 0.2523, 0.504, 0.3099], ["Ga", 0.502, 0.253, 0.311], ["Ga", 0.7506, 0.001, 0.3101], ["Ga", 0.5028, 0.7541, 0.3119], ["Ga", 0.7487, 0.5012, 0.3118], ["Sb", 0.125, 0.125, 0.2716], ["Sb", 0.375, 0.375, 0.2716], ["Sb", 0.125, 0.625, 0.2716], ["Sb", 0.375, 0.875, 0.2716], ["Sb", 0.625, 0.125, 0.2716], ["Sb", 0.875, 0.375, 0.2716], ["Sb", 0.625, 0.625, 0.2716], ["Sb", 0.875, 0.875, 0.2716], ["Ga", 0.0, 0.0, 0.2328], ["Ga", 0.25, 0.25, 0.2328], ["Ga", 0.0, 0.5, 0.2328], ["Ga", 0.25, 0.75, 0.2328], ["Ga", 0.5, 0.0, 0.2328], ["Ga", 0.75, 0.25, 0.2328], ["Ga", 0.5, 0.5, 0.2328], ["Ga", 0.75, 0.75, 0.2328], ["Sb", 0.125, 0.375, 0.194], ["Sb", 0.375, 0.125, 0.194], ["Sb", 0.125, 0.875, 0.194], ["Sb", 0.375, 0.625, 0.194], ["Sb", 0.625, 0.375, 0.194], ["Sb", 0.875, 0.125, 0.194], ["Sb", 0.625, 0.875, 0.194], ["Sb", 0.875, 0.625, 0.194], ["Ga", 0.0, 0.25, 0.1552], ["Ga", 0.25, 0.0, 0.1552], ["Ga", 0.0, 0.75, 0.1552], ["Ga", 0.25, 0.5, 0.1552], ["Ga", 0.5, 0.25, 0.1552], ["Ga", 0.75, 0.0, 0.1552], ["Ga", 0.5, 0.75, 0.1552], ["Ga", 0.75, 0.5, 0.1552], ["Sb", 0.125, 0.125, 0.1164], ["Sb", 0.375, 0.375, 0.1164], ["Sb", 0.125, 0.625, 0.1164], ["Sb", 0.375, 0.875, 0.1164], ["Sb", 0.625, 0.125, 0.1164], ["Sb", 0.875, 0.375, 0.1164], ["Sb", 0.625, 0.625, 0.1164], ["Sb", 0.875, 0.875, 0.1164], ["Ga", 0.0004, 0.0002, 0.0764], ["Ga", 0.2506, 0.2495, 0.0756], ["Ga", 0.004, 0.4945, 0.0786], ["Ga", 0.2542, 0.7455, 0.076], ["Ga", 0.4992, 0.001, 0.0775], ["Ga", 0.7474, 0.2532, 0.0774], ["Ga", 0.4965, 0.504, 0.0746], ["Ga", 0.748, 0.7513, 0.0767], ["Sb", 0.1179, 0.3708, 0.0349], ["Sb", 0.3799, 0.126, 0.0366], ["Sb", 0.1328, 0.8769, 0.0382], ["Sb", 0.3673, 0.6231, 0.0308], ["Sb", 0.6275, 0.3778, 0.0365], ["Sb", 0.8733, 0.1323, 0.0379], ["Sb", 0.6188, 0.8781, 0.0372], ["Sb", 0.8789, 0.6181, 0.0423], ["Ga", 0.9714, 0.269, 0.9922], ["Ga", 0.2736, 0.9858, 0.9957], ["Ga", 0.0168, 0.725, 0.0046], ["Ga", 0.1989, 0.5175, 0.9908], ["Ga", 0.5213, 0.2373, 0.9963], ["Ga", 0.7202, 0.0325, 0.001], ["Ga", 0.4749, 0.785, 0.9943], ["Ga", 0.7828, 0.4812, 0.0001], ["O", 0.1893, 0.3594, 0.8241], ["Ge", 0.0029, 0.8434, 0.887], ["O", 0.2044, 0.462, 0.948], ["Ba", 0.017, 0.634, 0.755], ["O", 0.4446, 0.1588, 0.7562], ["O", 0.3443, 0.7571, 0.6741], ["Ba", 0.2045, 0.5327, 0.4542], ["Ba", 0.2606, 0.2633, 0.958], ["Ba", 0.3275, 0.3189, 0.6461], ["Ba", 0.8942, 0.1401, 0.7016], ["Ba", 0.912, 0.0173, 0.4937], ["O", 0.5794, 0.7881, 0.4905], ["O", 0.9354, 0.9691, 0.8818], ["O", 0.2737, 0.9537, 0.4966], ["O", 0.8943, 0.4581, 0.7678], ["Ba", 0.2243, 0.0723, 0.5433], ["O", 0.2308, 0.7558, 0.5697], ["O", 0.859, 0.4551, 0.8767], ["O", 0.4554, 0.7545, 0.7395], ["Ba", 0.5432, 0.5593, 0.5064], ["O", 0.1079, 0.6557, 0.4992], ["O", 0.5634, 0.6486, 0.8134], ["O", 0.7367, 0.0871, 0.5224], ["O", 0.0537, 0.819, 0.8442], ["Ba", 0.9767, 0.3967, 0.8231], ["O", 0.5109, 0.3675, 0.6696], ["Ba", 0.558, 0.9873, 0.9338], ["O", 0.7836, 0.3476, 0.709], ["Ba", 0.2406, 0.0195, 0.4377], ["Ba", 0.6724, 0.188, 0.4704], ["O", 0.0271, 0.0068, 0.5431], ["O", 0.6866, 0.6065, 0.8885], ["Ba", 0.6878, 0.921, 0.559], ["O", 0.546, 0.4743, 0.563], ["O", 0.3389, 0.1855, 0.8176], ["O", 0.489, 0.9291, 0.6949], ["Ba", 0.7299, 0.4804, 0.4381], ["O", 0.1617, 0.9903, 0.6877], ["Ge", 0.0686, 0.9173, 0.663], ["O", 0.8953, 0.8672, 0.4101], ["O", 0.4322, 0.998, 0.5683], ["O", 0.2915, 0.4681, 0.6038], ["Ba", 0.7384, 0.9985, 0.855], ["O", 0.3709, 0.1856, 0.5077], ["O", 0.2673, 0.2451, 0.884], ["Ba", 0.9191, 0.4056, 0.6421], ["O", 0.2825, 0.7558, 0.4332], ["Ba", 0.3122, 0.8773, 0.6169], ["Ge", 0.1422, 0.3821, 0.7091], ["O", 0.0049, 0.3329, 0.7169], ["O", 0.4628, 0.2948, 0.9578], ["Ba", 0.6147, 0.998, 0.7505], ["O", 0.3977, 0.5952, 0.9143], ["O", 0.583, 0.7186, 0.6784], ["Ba", 0.2752, 0.4881, 0.8801], ["O", 0.1153, 0.6384, 0.9806], ["O", 0.6355, 0.1288, 0.8925], ["Ba", 0.0205, 0.8091, 0.5673], ["O", 0.6256, 0.1374, 0.9822], ["O", 0.9929, 0.197, 0.9522], ["Ba", 0.0606, 0.9777, 0.8007], ["Ba", 0.3364, 0.0906, 0.7004], ["Ba", 0.0064, 0.2666, 0.4216], ["O", 0.6446, 0.3818, 0.9046], ["O", 0.9893, 0.8596, 0.7496], ["O", 0.9312, 0.9565, 0.6656], ["O", 0.0233, 0.0557, 0.4318], ["O", 0.3592, 0.4021, 0.4027], ["O", 0.0825, 0.7779, 0.6751], ["Ba", 0.7486, 0.7659, 0.9408], ["Ge", 0.2221, 0.2323, 0.8415], ["O", 0.4587, 0.9881, 0.4319], ["O", 0.1398, 0.4151, 0.6661], ["Ba", 0.9799, 0.9713, 0.9682], ["O", 0.7513, 0.6196, 0.4864], ["O", 0.3678, 0.882, 0.9777], ["Ba", 0.5374, 0.5134, 0.9519], ["O", 0.1724, 0.4915, 0.7359], ["Ba", 0.4917, 0.7676, 0.4258], ["Ba", 0.5651, 0.5223, 0.6281], ["Ba", 0.47, 0.0125, 0.5022], ["O", 0.8269, 0.7207, 0.777], ["O", 0.3766, 0.0985, 0.6303], ["Ba", 0.1588, 0.5628, 0.5635], ["Ba", 0.6885, 0.9265, 0.6653], ["Ba", 0.2093, 0.8307, 0.7276], ["Ge", 0.5536, 0.5044, 0.814], ["O", 0.5266, 0.5513, 0.428], ["O", 0.548, 0.4613, 0.7714], ["Ba", 0.6642, 0.2328, 0.6453], ["O", 0.8772, 0.3801, 0.9795], ["O", 0.8297, 0.8604, 0.5989], ["Ba", 0.8246, 0.6713, 0.8398], ["Ge", 0.1375, 0.7058, 0.8302], ["Ba", 0.3962, 0.7854, 0.7995], ["Ba", 0.2837, 0.757, 0.5076], ["Ba", 0.5887, 0.3073, 0.7265], ["Ba", 0.6835, 0.3327, 0.5582], ["O", 0.514, 0.2252, 0.5871], ["Ba", 0.961, 0.695, 0.4591], ["O", 0.0234, 0.6159, 0.6109], ["O", 0.105, 0.9302, 0.6195], ["O", 0.9746, 0.4828, 0.43], ["O", 0.5385, 0.7508, 0.9545], ["O", 0.4398, 0.4502, 0.835], ["O", 0.4689, 0.9858, 0.8047], ["Ba", 0.6549, 0.6479, 0.7427], ["O", 0.6756, 0.4525, 0.8346], ["O", 0.2501, 0.6883, 0.8563], ["Ge", 0.8898, 0.4256, 0.7249], ["O", 0.3397, 0.4885, 0.5002], ["O", 0.2197, 0.2395, 0.4281], ["O", 0.1824, 0.7536, 0.7902], ["O", 0.7308, 0.4145, 0.615], ["O", 0.8169, 0.8363, 0.4957], ["Ba", 0.9484, 0.5535, 0.9367], ["Ge", 0.377, 0.0796, 0.7875], ["O", 0.7486, 0.5585, 0.9626], ["O", 0.9047, 0.5447, 0.6999], ["O", 0.9361, 0.7736, 0.9697], ["Ba", 0.2596, 0.7362, 0.9379], ["O", 0.267, 0.0068, 0.7695], ["Ge", 0.7163, 0.4706, 0.8788], ["Ba", 0.9282, 0.0516, 0.604], ["O", 0.753, 0.8529, 0.7259], ["Ge", 0.8488, 0.8526, 0.7594], ["O", 0.6455, 0.8675, 0.8887], ["O", 0.244, 0.2826, 0.7145], ["Ge", 0.4679, 0.7859, 0.6955], ["Ge", 0.4822, 0.0906, 0.5996], ["O", 0.7691, 0.9853, 0.9597], ["Ba", 0.327, 0.3824, 0.7737], ["Ba", 0.8974, 0.7155, 0.6495], ["O", 0.6839, 0.1138, 0.7025], ["Ba", 0.5154, 0.7144, 0.8797], ["O", 0.2061, 0.0553, 0.9613], ["O", 0.6197, 0.371, 0.4863], ["O", 0.1098, 0.1465, 0.8387], ["O", 0.0444, 0.5977, 0.8246], ["Ge", 0.7141, 0.7551, 0.4784], ["Ba", 0.5001, 0.2627, 0.875], ["Ba", 0.4082, 0.3255, 0.4642], ["O", 0.8763, 0.2056, 0.6419], ["O", 0.6199, 0.1427, 0.4065], ["O", 0.9227, 0.7292, 0.8946], ["O", 0.8183, 0.9586, 0.7884], ["Ba", 0.105, 0.0911, 0.9036], ["O", 0.1109, 0.8725, 0.914], ["O", 0.6083, 0.0339, 0.6132], ["Ba", 0.1969, 0.606, 0.6504], ["Ba", 0.3812, 0.362, 0.5552], ["Ba", 0.7605, 0.2273, 0.9355], ["O", 0.1082, 0.6414, 0.4032], ["O", 0.7121, 0.7499, 0.4322], ["O", 0.7963, 0.2766, 0.4261]]}, "structure_after_r2scan": {"lattice_angstrom": [[12.272, 0.0, 0.0], [0.0, 12.272, 0.0], [0.0, 0.0, 39.529]], "sites_fractional": [["Ga", 0.9818, 0.9792, 0.3947], ["Ga", 0.2707, 0.2916, 0.3873], ["Ga", 0.0124, 0.5295, 0.3865], ["Ga", 0.2252, 0.7229, 0.3921], ["Ga", 0.5183, 0.0365, 0.3932], ["Ga", 0.7261, 0.2227, 0.3875], ["Ga", 0.4762, 0.4898, 0.389], ["Ga", 0.7814, 0.7951, 0.3929], ["Sb", 0.1214, 0.3852, 0.3473], ["Sb", 0.3742, 0.135, 0.3517], ["Sb", 0.128, 0.8782, 0.3541], ["Sb", 0.3718, 0.6301, 0.349], ["Sb", 0.6225, 0.3765, 0.3511], ["Sb", 0.8738, 0.1164, 0.3505], ["Sb", 0.6269, 0.8879, 0.3531], ["Sb", 0.8665, 0.6374, 0.3512], ["Ga", 0.9976, 0.2479, 0.311], ["Ga", 0.251, 0.0022, 0.3127], ["Ga", 0.0029, 0.7539, 0.3124], ["Ga", 0.2532, 0.504, 0.3092], ["Ga", 0.5011, 0.2517, 0.311], ["Ga", 0.7498, 0.9994, 0.3099], ["Ga", 0.504, 0.7546, 0.3118], ["Ga", 0.749, 0.5017, 0.3117], ["Sb", 0.125, 0.125, 0.2716], ["Sb", 0.375, 0.375, 0.2716], ["Sb", 0.125, 0.625, 0.2716], ["Sb", 0.375, 0.875, 0.2716], ["Sb", 0.625, 0.125, 0.2716], ["Sb", 0.875, 0.375, 0.2716], ["Sb", 0.625, 0.625, 0.2716], ["Sb", 0.875, 0.875, 0.2716], ["Ga", 0.0, 0.0, 0.2328], ["Ga", 0.25, 0.25, 0.2328], ["Ga", 0.0, 0.5, 0.2328], ["Ga", 0.25, 0.75, 0.2328], ["Ga", 0.5, 0.0, 0.2328], ["Ga", 0.75, 0.25, 0.2328], ["Ga", 0.5, 0.5, 0.2328], ["Ga", 0.75, 0.75, 0.2328], ["Sb", 0.125, 0.375, 0.194], ["Sb", 0.375, 0.125, 0.194], ["Sb", 0.125, 0.875, 0.194], ["Sb", 0.375, 0.625, 0.194], ["Sb", 0.625, 0.375, 0.194], ["Sb", 0.875, 0.125, 0.194], ["Sb", 0.625, 0.875, 0.194], ["Sb", 0.875, 0.625, 0.194], ["Ga", 0.0, 0.25, 0.1552], ["Ga", 0.25, 0.0, 0.1552], ["Ga", 0.0, 0.75, 0.1552], ["Ga", 0.25, 0.5, 0.1552], ["Ga", 0.5, 0.25, 0.1552], ["Ga", 0.75, 0.0, 0.1552], ["Ga", 0.5, 0.75, 0.1552], ["Ga", 0.75, 0.5, 0.1552], ["Sb", 0.125, 0.125, 0.1164], ["Sb", 0.375, 0.375, 0.1164], ["Sb", 0.125, 0.625, 0.1164], ["Sb", 0.375, 0.875, 0.1164], ["Sb", 0.625, 0.125, 0.1164], ["Sb", 0.875, 0.375, 0.1164], ["Sb", 0.625, 0.625, 0.1164], ["Sb", 0.875, 0.875, 0.1164], ["Ga", 0.0024, 0.9984, 0.0765], ["Ga", 0.2524, 0.2472, 0.0757], ["Ga", 0.0052, 0.4926, 0.0784], ["Ga", 0.2551, 0.7443, 0.0758], ["Ga", 0.4999, 0.9998, 0.0779], ["Ga", 0.749, 0.2516, 0.0776], ["Ga", 0.4982, 0.5021, 0.0747], ["Ga", 0.7502, 0.7485, 0.0773], ["Sb", 0.1172, 0.3635, 0.0353], ["Sb", 0.3801, 0.1221, 0.0369], ["Sb", 0.1331, 0.8748, 0.0378], ["Sb", 0.3685, 0.6181, 0.0319], ["Sb", 0.6291, 0.3746, 0.0368], ["Sb", 0.872, 0.1258, 0.0384], ["Sb", 0.6191, 0.873, 0.0387], ["Sb", 0.8786, 0.6151, 0.0422], ["Ga", 0.9724, 0.2582, 0.9927], ["Ga", 0.278, 0.9793, 0.9956], ["Ga", 0.018, 0.7215, 0.0046], ["Ga", 0.2004, 0.5103, 0.9926], ["Ga", 0.5229, 0.232, 0.9973], ["Ga", 0.7172, 0.0249, 0.002], ["Ga", 0.479, 0.7768, 0.9961], ["Ga", 0.7858, 0.4736, 0.0001], ["O", 0.1929, 0.3363, 0.8238], ["Ge", 0.019, 0.8199, 0.8884], ["O", 0.2056, 0.4608, 0.9488], ["Ba", 0.0154, 0.6225, 0.7496], ["O", 0.4509, 0.1444, 0.7545], ["O", 0.3526, 0.7433, 0.6683], ["Ba", 0.2141, 0.5132, 0.4496], ["Ba", 0.2654, 0.2596, 0.9557], ["Ba", 0.3332, 0.306, 0.6441], ["Ba", 0.9062, 0.1227, 0.6977], ["Ba", 0.9176, 0.0008, 0.4899], ["O", 0.5884, 0.7776, 0.4911], ["O", 0.9406, 0.9402, 0.891], ["O", 0.2807, 0.9311, 0.4974], ["O", 0.8984, 0.4414, 0.7634], ["Ba", 0.2288, 0.0579, 0.5409], ["O", 0.2334, 0.7226, 0.5699], ["O", 0.8643, 0.4447, 0.872], ["O", 0.4502, 0.7291, 0.7349], ["Ba", 0.5477, 0.5484, 0.5062], ["O", 0.1077, 0.6406, 0.4984], ["O", 0.5597, 0.6303, 0.8102], ["O", 0.7457, 0.0694, 0.5202], ["O", 0.0559, 0.806, 0.8432], ["Ba", 0.9864, 0.387, 0.8182], ["O", 0.5223, 0.3505, 0.6663], ["Ba", 0.5591, 0.9737, 0.9341], ["O", 0.7922, 0.3231, 0.706], ["Ba", 0.2508, 0.0378, 0.4419], ["Ba", 0.6774, 0.1752, 0.4704], ["O", 0.0327, 0.9916, 0.5403], ["O", 0.691, 0.5931, 0.8858], ["Ba", 0.6953, 0.9013, 0.5556], ["O", 0.5521, 0.4642, 0.5639], ["O", 0.3455, 0.1648, 0.8162], ["O", 0.4941, 0.9108, 0.6943], ["Ba", 0.7356, 0.473, 0.4364], ["O", 0.1679, 0.9681, 0.6833], ["Ge", 0.0712, 0.896, 0.6591], ["O", 0.8943, 0.8706, 0.412], ["O", 0.434, 0.9859, 0.5665], ["O", 0.2754, 0.4281, 0.5961], ["Ba", 0.7532, 0.9821, 0.8577], ["O", 0.3637, 0.1619, 0.4987], ["O", 0.2775, 0.2272, 0.883], ["Ba", 0.9392, 0.3909, 0.6382], ["O", 0.2902, 0.7261, 0.4339], ["Ba", 0.3139, 0.8665, 0.6137], ["Ge", 0.1514, 0.3719, 0.7083], ["O", 0.0136, 0.3175, 0.712], ["O", 0.4674, 0.2925, 0.9588], ["Ba", 0.622, 0.9875, 0.7496], ["O", 0.4033, 0.5834, 0.9101], ["O", 0.5899, 0.7012, 0.6759], ["Ba", 0.2783, 0.4792, 0.8753], ["O", 0.1175, 0.6316, 0.9828], ["O", 0.6434, 0.1158, 0.8924], ["Ba", 0.0253, 0.7863, 0.5618], ["O", 0.6242, 0.1295, 0.9829], ["O", 0.996, 0.1871, 0.9527], ["Ba", 0.0775, 0.958, 0.795], ["Ba", 0.3424, 0.074, 0.6978], ["Ba", 0.0045, 0.2613, 0.4193], ["O", 0.6534, 0.3694, 0.9027], ["O", 0.9841, 0.8498, 0.7468], ["O", 0.9345, 0.9367, 0.6624], ["O", 0.0336, 0.0525, 0.4316], ["O", 0.3605, 0.4029, 0.4022], ["O", 0.085, 0.7561, 0.671], ["Ba", 0.7523, 0.7501, 0.9394], ["Ge", 0.2296, 0.2102, 0.841], ["O", 0.4614, 0.9775, 0.4316], ["O", 0.1573, 0.4202, 0.6668], ["Ba", 0.9711, 0.9653, 0.9666], ["O", 0.754, 0.6041, 0.4868], ["O", 0.3739, 0.8749, 0.9791], ["Ba", 0.545, 0.5039, 0.9491], ["O", 0.1716, 0.467, 0.7407], ["Ba", 0.4955, 0.758, 0.4254], ["Ba", 0.5841, 0.5101, 0.628], ["Ba", 0.4764, 0.9926, 0.5003], ["O", 0.8317, 0.7036, 0.7765], ["O", 0.3878, 0.0873, 0.6289], ["Ba", 0.1513, 0.5316, 0.5555], ["Ba", 0.6949, 0.9101, 0.6645], ["Ba", 0.2194, 0.8066, 0.7212], ["Ge", 0.5542, 0.4863, 0.8114], ["O", 0.5316, 0.5416, 0.4285], ["O", 0.5514, 0.4407, 0.7692], ["Ba", 0.6783, 0.2178, 0.6422], ["O", 0.8791, 0.3703, 0.9805], ["O", 0.8374, 0.8346, 0.5946], ["Ba", 0.8423, 0.6581, 0.8395], ["Ge", 0.1396, 0.6962, 0.8258], ["Ba", 0.395, 0.7683, 0.7951], ["Ba", 0.2867, 0.7341, 0.5061], ["Ba", 0.5968, 0.2914, 0.7236], ["Ba", 0.6921, 0.3246, 0.5564], ["O", 0.5269, 0.2073, 0.5836], ["Ba", 0.9687, 0.6847, 0.4564], ["O", 0.0211, 0.5912, 0.6052], ["O", 0.1064, 0.9084, 0.6156], ["O", 0.9714, 0.4761, 0.4283], ["O", 0.5402, 0.7385, 0.9561], ["O", 0.4409, 0.4319, 0.8327], ["O", 0.4724, 0.9663, 0.802], ["Ba", 0.6558, 0.6337, 0.7416], ["O", 0.6738, 0.4332, 0.8327], ["O", 0.2586, 0.6741, 0.8485], ["Ge", 0.8958, 0.4065, 0.7206], ["O", 0.3435, 0.4743, 0.4989], ["O", 0.2166, 0.2526, 0.4288], ["O", 0.1773, 0.7509, 0.786], ["O", 0.7466, 0.4022, 0.6139], ["O", 0.8256, 0.8186, 0.4961], ["Ba", 0.9619, 0.5378, 0.9378], ["Ge", 0.3831, 0.0623, 0.7849], ["O", 0.7538, 0.5468, 0.9617], ["O", 0.9079, 0.5253, 0.6957], ["O", 0.9394, 0.766, 0.9686], ["Ba", 0.2732, 0.7185, 0.9403], ["O", 0.2744, 0.9914, 0.7656], ["Ge", 0.7219, 0.4576, 0.8757], ["Ba", 0.9307, 0.0299, 0.5997], ["O", 0.7473, 0.8344, 0.7269], ["Ge", 0.847, 0.8372, 0.7593], ["O", 0.648, 0.8537, 0.8892], ["O", 0.251, 0.2685, 0.7116], ["Ge", 0.473, 0.7678, 0.692], ["Ge", 0.4913, 0.0751, 0.5976], ["O", 0.7632, 0.9725, 0.961], ["Ba", 0.3323, 0.3575, 0.7724], ["Ba", 0.8979, 0.6947, 0.643], ["O", 0.6939, 0.0948, 0.6993], ["Ba", 0.5204, 0.7019, 0.8749], ["O", 0.2183, 0.0494, 0.96], ["O", 0.6214, 0.3573, 0.4888], ["O", 0.1224, 0.1176, 0.8388], ["O", 0.0493, 0.5862, 0.8205], ["Ge", 0.7214, 0.7402, 0.4783], ["Ba", 0.5096, 0.2498, 0.8717], ["Ba", 0.4206, 0.3154, 0.4612], ["O", 0.8903, 0.1882, 0.6382], ["O", 0.6157, 0.1409, 0.4069], ["O", 0.945, 0.7012, 0.8952], ["O", 0.8145, 0.9404, 0.7891], ["Ba", 0.1201, 0.0673, 0.9035], ["O", 0.1362, 0.8489, 0.9114], ["O", 0.6149, 0.014, 0.6112], ["Ba", 0.204, 0.5982, 0.6382], ["Ba", 0.3923, 0.3429, 0.5517], ["Ba", 0.7596, 0.2187, 0.9365], ["O", 0.1085, 0.634, 0.4028], ["O", 0.7197, 0.7364, 0.4323], ["O", 0.7961, 0.2695, 0.4264]]}, "definitions": "The barrier for holes is the channel's valence edge less the insulator's, and that for electrons is the insulator's conduction edge less the channel's. By our own rule, the glass's valence edge passes over one filled level for every 20 anions, which in oxides usually puts it 0.2 to 0.7 eV under the highest, and with nitrogen can put it further. Its conduction edge passes over up to as many empty levels that are spread over fewer than ten atoms.", "run_times": ["r²SCAN and HSE06 on the channel's crystal in our DFT code (8 atoms): 64 s on 16 vCPUs (AMD EPYC).", "melt, quench and vibrations of the glass with PET-MAD, 6 runs (99 atoms): 1,692 to 2,263 s each on 4 vCPUs (AMD EPYC).", "r²SCAN relaxation of the glass in our DFT code, 6 runs (99 atoms): 200 to 810 s each on 16 vCPUs (AMD EPYC, Intel Xeon).", "levels of the glass in our DFT code, once with HSE06 and twice with dielectric-dependent PBE0, 6 runs (99 atoms): 395 to 1,035 s each on 16 vCPUs (AMD EPYC, Intel Xeon).", "melt and quench of the insulator on the channel with PET-MAD, 10 runs (243 atoms): 666 to 3,093 s each on 16 vCPUs (AMD EPYC, Intel Xeon).", "r²SCAN relaxation of the stack in our DFT code, 10 runs (243 atoms): 465 to 885 s each on 16 vCPUs (AMD EPYC, Intel Xeon)."]}